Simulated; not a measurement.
{"material": "amorphous SiO₂/largely crystalline HfO₂ with an oxide layer of 75% Pb and 25% Cs", "family": "dipole layers between amorphous silica and largely crystalline hafnia", "design": {"dopant": "Cs", "codopant": "Pb", "share": 75}, "added_cations_1e14_per_cm2": {"Cs": 1.81, "Pb": 5.44}, "method": "Learned potentials made this structure. NEP89 quenched the two films, and PET-MAD relaxed them, and then, with every mass set to 25 u, melted the middle of the stack at 5000 K, held it at 3200 K for 4.5 ps, cooled it to 1400 K in 9 ps and then to 100 K, and relaxed it. r²SCAN at 500 eV (PAW, Γ point, dipole correction) then relaxed it for up to 12 steps, towards 0.12 eV/Å. Atoms tagged 0 stayed where the potentials put them, and those tagged 2 moved as one body. The undoped stacks' and crystalline oxides' values were calculated beforehand in the DFT code, with the same PAW files. A threshold shift is the vacuum step of a blank, which is the same stack with a layer of HfO₂, less this stack's.", "check_against_measurements": "This method missed its check: for six elements, differences between mean shifts were 0.32 V off, where 0.25 was allowed and predicting no change gives 0.44. That supports a large change's direction, and not its size. The other quantities are unchecked. No measured shift was compared for Cs. No measured shift was compared for Pb.", "limits": "There is no silicon channel, gate metal or fixed charge, and the layer was put at the interface by hand. The potentials have no explicit long-range electrostatics. PET-MAD's energies favour large dipoles more than r²SCAN's do, so it probably exaggerates differences between layers. The slab's free faces can set its gap. The melt's height is fixed by an assumed volume for each oxide, which the added thickness mostly repeats.", "note": "This is one small glass. Its step scatters from glass to glass by 0.6 to 1.2 V, depending on the layer, so only the mean of many is a prediction. A state's shares are as the DFT code divides it among the atoms, and another division would give other shares.", "zero_of_the_shifts": "The blank only adds HfO₂ to HfO₂, which should shift nothing, yet its vacuum step lies 0.26 ± 0.05 V from that of the stack with no layer, for an unknown cause. So the zero of these shifts is unsure by about that much, and those from the blank were mostly more negative than the measured ones.", "threshold_shift_of_all_cells_V": {"mean": -1.32, "standard_error": 0.08, "cells": 127, "mean_from_the_stack_with_no_layer": -1.052}, "r2SCAN": {"vacuum_step_hafnia_less_silica_eV": -0.593, "slab_gap_eV": 3.503, "highest_filled_state_shares": {"Si": 0.01, "O": 0.73, "Hf": 0.02, "Pb": 0.24, "Cs": 0.0}, "lowest_empty_state_shares": {"Si": 0.01, "O": 0.41, "Hf": 0.04, "Pb": 0.49, "Cs": 0.04}, "threshold_shift_V": -1.024, "largest_force_left_eV_per_angstrom": 0.091, "dopants": {"Cs": {"effective_coordination_number": 4.79, "oxygen_bond_angstrom": 3.102, "share_of_its_oxygens_on_Si": 0.64, "share_of_its_oxygens_on_Hf": 0.36}, "Pb": {"effective_coordination_number": 3.05, "oxygen_bond_angstrom": 2.292, "share_of_its_oxygens_on_Si": 0.4, "share_of_its_oxygens_on_Hf": 0.6}}, "Si_O_Si_bridges": 45, "oxygens_on_one_Si": 6, "O_O_bonds": 0}, "structure_from_the_learned_potentials": {"cell_angstrom": [10.5, 10.5, 30.0], "elements": "Si O Si O O O O O O Si O O O O Si Si O Si O Si O O O O Si O Si Si O O Si O O Si Si Si O O O Si O Si O O O Si Si Si Si O O O O O O O O O O O Si Si O O Si O O Si O O O O Hf O O O O O O O O O O O Hf Hf Hf O Hf O O O O O Hf Hf O O Hf O Hf O O O Hf O O O O Hf Hf O O Hf O O O O Hf Hf O O Hf Hf O O Hf O O Hf O O O Hf Hf O O O Hf O Hf O Hf O Pb O Cs O Cs O Pb Pb O Pb O Pb O Pb O", "tags": "111010101100101011100001100001100000100110101101111001101110001000011100111121222112111212221112212122221211222122212111211211122111122112212222111111111111111", "positions_angstrom": [[6.906, 9.407, 11.453], [0.026, 1.014, 10.474], [1.995, 8.567, 13.507], [9.895, 1.526, 6.28], [4.992, 5.953, 11.321], [2.95, 8.216, 5.558], [3.322, 9.471, 13.175], [3.954, 6.67, 8.983], [7.051, 1.7, 12.382], [7.066, 0.662, 13.651], [7.539, 0.433, 5.511], [5.524, 9.154, 5.483], [0.683, 9.446, 13.864], [8.316, 4.594, 7.924], [4.412, 0.077, 12.756], [4.426, 3.384, 8.806], [3.468, 4.032, 12.431], [7.229, 4.468, 9.102], [2.109, 2.579, 10.496], [0.412, 2.685, 6.823], [1.203, 8.597, 7.469], [1.874, 0.763, 8.447], [1.94, 2.366, 6.407], [7.206, 5.936, 9.842], [6.172, 6.858, 10.658], [10.326, 4.081, 6.258], [7.068, 9.426, 5.953], [8.041, 10.284, 8.553], [0.317, 2.795, 8.452], [5.606, 8.156, 9.854], [2.616, 2.636, 12.065], [9.375, 7.399, 7.503], [2.1, 6.208, 7.052], [9.219, 7.242, 5.886], [4.06, 9.236, 6.212], [2.875, 1.327, 7.257], [7.659, 9.834, 12.852], [3.12, 4.274, 8.477], [8.546, 5.795, 5.561], [7.507, 3.186, 11.918], [5.381, 9.975, 11.587], [1.636, 7.568, 6.279], [7.051, 7.759, 11.697], [5.764, 4.244, 8.452], [7.564, 3.396, 10.275], [4.843, 4.348, 11.653], [8.265, 1.59, 6.388], [4.151, 8.228, 9.173], [1.609, 7.742, 10.465], [4.71, 3.295, 10.408], [7.644, 9.998, 10.111], [0.289, 7.352, 5.353], [3.415, 0.221, 6.214], [1.609, 7.736, 12.082], [2.862, 8.705, 10.03], [9.588, 9.929, 8.217], [8.915, 3.502, 12.563], [3.675, 1.408, 12.276], [5.463, 0.387, 13.996], [7.849, 1.303, 7.967], [10.303, 8.498, 8.267], [2.657, 5.803, 8.527], [1.675, 6.228, 9.783], [7.112, 9.356, 7.585], [8.732, 4.411, 6.38], [4.313, 8.902, 7.764], [8.168, 8.371, 5.352], [1.046, 1.759, 9.521], [1.418, 2.59, 13.106], [0.165, 8.214, 9.843], [4.19, 2.051, 7.903], [7.878, 3.098, 5.887], [4.247, 9.821, 19.4], [2.452, 3.287, 18.852], [0.728, 5.935, 20.948], [6.235, 4.105, 12.459], [0.717, 4.218, 24.647], [2.468, 5.83, 19.022], [4.218, 4.219, 24.647], [0.718, 9.468, 24.648], [9.47, 1.809, 22.638], [5.953, 0.634, 19.007], [5.965, 3.33, 18.881], [7.718, 9.466, 24.647], [7.678, 9.822, 19.446], [4.22, 4.61, 19.209], [5.973, 7.235, 20.51], [4.22, 9.467, 24.648], [2.506, 7.258, 20.473], [5.969, 9.784, 22.828], [5.967, 1.811, 22.638], [9.47, 9.784, 22.827], [7.692, 8.425, 20.871], [4.227, 8.439, 20.84], [0.707, 4.63, 19.236], [2.468, 8.317, 24.218], [4.215, 7.027, 24.585], [4.203, 3.156, 20.671], [9.469, 3.067, 24.22], [9.472, 5.864, 19.032], [4.219, 5.652, 23.118], [7.721, 4.218, 24.648], [7.721, 7.025, 24.588], [4.22, 1.777, 24.595], [9.472, 7.278, 20.484], [2.468, 4.536, 22.829], [0.778, 8.417, 20.453], [0.681, 0.661, 20.915], [9.47, 4.531, 22.825], [5.969, 3.067, 24.221], [9.47, 8.316, 24.219], [7.708, 0.656, 20.988], [0.719, 7.025, 24.592], [4.22, 0.405, 23.122], [2.463, 7.063, 22.634], [4.227, 5.904, 20.931], [0.72, 1.776, 24.594], [4.225, 0.645, 20.981], [7.722, 4.638, 19.206], [0.608, 9.917, 19.07], [2.47, 1.814, 22.64], [2.796, 8.486, 18.719], [9.481, 2.026, 20.493], [2.469, 3.069, 24.222], [0.714, 3.181, 20.694], [9.283, 8.652, 18.927], [2.44, 1.975, 20.488], [5.97, 4.534, 22.83], [5.97, 7.06, 22.636], [5.958, 2.03, 20.508], [7.712, 5.912, 20.928], [0.763, 4.536, 17.101], [9.483, 3.34, 18.839], [7.72, 0.402, 23.12], [0.718, 5.654, 23.118], [0.668, 9.59, 17.063], [4.236, 4.424, 17.071], [7.719, 1.775, 24.59], [0.72, 0.404, 23.121], [9.392, 0.641, 18.983], [7.721, 5.651, 23.118], [9.472, 7.06, 22.636], [5.969, 8.317, 24.218], [2.47, 9.788, 22.831], [2.447, 3.177, 16.561], [7.956, 0.95, 14.943], [9.603, 6.129, 12.122], [2.415, 7.565, 14.7], [5.401, 6.812, 15.491], [2.488, 0.527, 19.041], [1.641, 7.451, 16.846], [5.976, 2.943, 16.679], [7.722, 3.175, 20.665], [9.596, 9.544, 15.407], [5.963, 5.855, 19.008], [10.128, 1.398, 12.624], [5.985, 8.654, 18.946], [9.473, 3.235, 16.522], [7.655, 4.386, 17.061]]}, "structure_after_r2SCAN": {"cell_angstrom": [10.5, 10.5, 30.0], "elements": "Si O Si O O O O O O Si O O O O Si Si O Si O Si O O O O Si O Si Si O O Si O O Si Si Si O O O Si O Si O O O Si Si Si Si O O O O O O O O O O O Si Si O O Si O O Si O O O O Hf O O O O O O O O O O O Hf Hf Hf O Hf O O O O O Hf Hf O O Hf O Hf O O O Hf O O O O Hf Hf O O Hf O O O O Hf Hf O O Hf Hf O O Hf O O Hf O O O Hf Hf O O O Hf O Hf O Hf O Pb O Cs O Cs O Pb Pb O Pb O Pb O Pb O", "tags": "111010101100101011100001100001100000100110101101111001101110001000011100111121222112111212221112212122221211222122212111211211122111122112212222111111111111111", "positions_angstrom": [[6.79, 9.388, 11.369], [0.024, 0.97, 10.446], [1.839, 8.592, 13.338], [9.895, 1.526, 6.28], [4.929, 5.961, 11.284], [2.95, 8.216, 5.558], [3.125, 9.549, 12.994], [3.954, 6.67, 8.983], [6.932, 1.755, 12.393], [6.913, 0.639, 13.58], [7.539, 0.433, 5.511], [5.524, 9.154, 5.483], [0.444, 9.363, 13.547], [8.316, 4.594, 7.924], [4.294, 0.086, 12.657], [4.426, 3.384, 8.806], [3.37, 4.07, 12.394], [7.228, 4.482, 9.108], [2.076, 2.593, 10.454], [0.412, 2.685, 6.823], [1.203, 8.597, 7.469], [1.874, 0.763, 8.447], [1.94, 2.366, 6.407], [7.173, 5.96, 9.818], [6.129, 6.848, 10.646], [10.326, 4.081, 6.258], [7.068, 9.426, 5.953], [8.041, 10.284, 8.553], [0.317, 2.795, 8.452], [5.578, 8.175, 9.86], [2.552, 2.663, 12.015], [9.375, 7.399, 7.503], [2.1, 6.208, 7.052], [9.219, 7.242, 5.886], [4.06, 9.236, 6.212], [2.875, 1.327, 7.257], [7.539, 9.867, 12.748], [3.12, 4.274, 8.477], [8.546, 5.795, 5.561], [7.433, 3.241, 11.964], [5.276, 10.006, 11.488], [1.636, 7.568, 6.279], [6.971, 7.755, 11.704], [5.764, 4.244, 8.452], [7.545, 3.443, 10.321], [4.766, 4.37, 11.643], [8.265, 1.59, 6.388], [4.12, 8.232, 9.168], [1.565, 7.693, 10.413], [4.683, 3.3, 10.41], [7.605, 9.993, 10.088], [0.289, 7.352, 5.353], [3.415, 0.221, 6.214], [1.596, 7.61, 12.006], [2.804, 8.685, 9.986], [9.588, 9.929, 8.217], [8.796, 3.562, 12.693], [3.652, 1.485, 12.247], [5.33, 0.308, 13.92], [7.849, 1.303, 7.967], [10.303, 8.498, 8.267], [2.657, 5.803, 8.527], [1.641, 6.193, 9.737], [7.112, 9.356, 7.585], [8.732, 4.411, 6.38], [4.313, 8.902, 7.764], [8.168, 8.371, 5.352], [1.029, 1.747, 9.503], [1.33, 2.568, 13.026], [0.125, 8.193, 9.834], [4.19, 2.051, 7.903], [7.878, 3.098, 5.887], [3.744, 10.046, 18.574], [1.955, 3.535, 18.08], [0.23, 6.148, 20.104], [6.138, 4.14, 12.484], [0.209, 4.437, 23.809], [1.96, 6.075, 18.161], [3.71, 4.437, 23.809], [0.21, 9.686, 23.809], [8.962, 2.028, 21.8], [5.435, 0.846, 18.173], [5.461, 3.553, 18.043], [7.21, 9.685, 23.808], [7.164, 10.064, 18.596], [3.721, 4.822, 18.388], [5.474, 7.467, 19.677], [3.711, 9.686, 23.809], [2.016, 7.478, 19.66], [5.461, 10.003, 21.989], [5.458, 2.03, 21.8], [8.961, 10.002, 21.988], [7.196, 8.658, 20.01], [3.731, 8.674, 20.026], [0.194, 4.825, 18.414], [1.959, 8.535, 23.38], [3.707, 7.245, 23.747], [3.716, 3.38, 19.863], [8.961, 3.286, 23.382], [8.971, 6.101, 18.185], [3.711, 5.87, 22.279], [7.212, 4.436, 23.81], [7.213, 7.244, 23.75], [3.712, 1.996, 23.756], [8.967, 7.501, 19.632], [1.96, 4.755, 21.991], [0.28, 8.625, 19.606], [0.171, 0.897, 20.105], [8.961, 4.75, 21.987], [5.461, 3.285, 23.383], [8.961, 8.535, 23.38], [7.183, 0.877, 20.152], [0.21, 7.244, 23.753], [3.712, 0.624, 22.284], [1.954, 7.281, 21.796], [3.71, 6.129, 20.088], [0.211, 1.995, 23.755], [3.732, 0.871, 20.154], [7.224, 4.861, 18.372], [0.084, 10.2, 18.315], [1.962, 2.033, 21.801], [2.351, 8.659, 17.89], [8.956, 2.27, 19.684], [1.96, 3.287, 23.384], [0.205, 3.399, 19.884], [8.782, 8.887, 18.051], [1.95, 2.208, 19.678], [5.462, 4.753, 21.991], [5.461, 7.279, 21.797], [5.452, 2.246, 19.671], [7.214, 6.143, 20.087], [0.283, 4.717, 16.277], [8.973, 3.58, 18.044], [7.212, 0.62, 22.282], [0.21, 5.872, 22.28], [0.27, 10.042, 16.351], [3.736, 4.672, 16.282], [7.21, 1.994, 23.751], [0.212, 0.623, 22.283], [8.865, 0.888, 18.188], [7.213, 5.87, 22.28], [8.964, 7.278, 21.798], [5.46, 8.536, 23.379], [1.962, 10.007, 21.992], [1.966, 3.338, 15.753], [7.799, 0.831, 14.89], [9.535, 6.262, 12.584], [2.325, 7.647, 14.546], [5.189, 7.287, 15.35], [1.995, 0.745, 18.258], [1.064, 7.527, 16.331], [5.454, 3.288, 15.801], [7.201, 3.406, 19.847], [9.169, 9.375, 15.099], [5.461, 6.086, 18.18], [10.082, 1.286, 12.568], [5.48, 8.86, 18.098], [8.967, 3.376, 15.693], [7.178, 4.645, 16.244]]}, "run_times": ["melt and quench of 2 cells with the learned potential PET-MAD, 64 runs (159 atoms): 3,173 to 6,071 s each on 4 vCPUs (AMD EPYC).", "r²SCAN relaxation, 127 runs (159 atoms): 117 to 1,198 s each on 16 vCPUs (AMD EPYC, Intel Xeon).", "HSE06 single point, 4 runs (159 atoms): 474 to 796 s each on 16 vCPUs (AMD EPYC, Intel Xeon)."]}